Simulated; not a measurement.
{"formula": "La8CoIrPt2", "space_group": "P2/m", "property": "Bader charges", "method": {"name": "r²SCAN, with Bader's analysis of the density", "program": "our DFT code", "known_error": "In our tests on over 100 crystals, our DFT code's and VASP's mean charges of an element differed by 0.01 e in the median, and by about 0.3 e at most, in perchlorates, where our DFT code's match a calculation with all the electrons."}, "notes": ["Sites are numbered by element in the order of the structure's list, and are given only where an element's atoms differ by 0.05 e or more.", "A Bader charge is not an oxidation state: in a salt it's usually smaller, and in an alloy it also counts how the atoms share the space.", "Our own script averages the atoms' charges, and gives any maximum of the density on a bond between two like atoms of a non-metal or metalloid to those atoms.", "Electrons between the atoms, as in an electride, count as an atom's unless the density has a maximum there.", "The values leave out spin–orbit coupling.", "The remaining notes are on the crystal's structure and ground state.", "r²SCAN puts the magnetic metals Cr, Fe and Co too low in energy beside many of their compounds, so one that has been made can seem unstable, most of all where that element is among its competing phases."], "structure": {"cell": {"a": 6.477, "b": 8.661, "c": 6.955, "beta": 91.5}, "sites": [["La", "2m", 0.3714, 0, 0.2486], ["La", "2n", 0.3772, 0.5, 0.2497], ["La", "4o", 0.1277, 0.2411, 0.7765], ["Co", "1a", 0, 0, 0], ["Ir", "1b", 0, 0.5, 0], ["Pt", "2l", 0.5, 0.2494, 0.5]], "relaxed_in": "r²SCAN", "starting_structure": "a calculated one from the Alexandria database"}, "values": {"mean_charges_e": {"La": 1.09, "Co": -1.9, "Ir": -2.38, "Pt": -2.21}, "charges_of_unlike_sites_e": {"La1": 1.06, "La2": 1.18, "La3": 1.05}, "mean_basin_volumes_Å3": {"La": 30.0, "Co": 30.0, "Ir": 39.6, "Pt": 40.2}}, "ground_state": {"method": "r²SCAN", "program": "our DFT code", "energy_above_hull_meV_per_atom": 79, "magnetic_order": "none"}, "run_times": {"this_property": ["Our DFT code, r²SCAN single point with Bader charges (12 atoms, 200 k-points): 40 s on 16 vCPUs (Intel Xeon)."]}}